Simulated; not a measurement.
{"formula": "CuPS3", "space_group": "R-3", "property": "plasma frequency and Fermi velocity", "method": {"name": "r²SCAN+rVV10", "program": "The DFT code and BoltzTraP2 26.3.1", "known_error": "In our tests on 28 metals, its plasma frequencies missed the measured ones by 13% in the median and were mostly too high, most of all in the magnets Fe and FeSn, at 1.7 and 2.6 times the measured."}, "notes": ["BoltzTraP2 interpolated the bands from 4790 irreducible k-points. The sums over the Fermi surface are at 300 K, without spin–orbit coupling. The plasma frequency is Drude's, unscreened. All electrons are taken to have one mean free path λ, which isn't calculated. Correlations that make electrons heavier are left out.", "These are the figures of the magnetic order that is given, and can change much with that order.", "The remaining notes are on the crystal's structure and ground state.", "r²SCAN+rVV10 can give a metal moments that are too large, or that the real one lacks, and can choose the wrong order."], "caution": "The crystal's structure or ground state is in some doubt; see the notes after the results.", "structure": {"cell": {"a": 5.851, "c": 19.111}, "sites": [["Cu", "6c", 0, 0, 0.1668], ["P", "6c", 0, 0, 0.4427], ["S", "18f", -0.0003, 0.337, 0.4186]], "relaxed_in": "r²SCAN+rVV10", "starting_structure": "a calculated one from the Open Quantum Materials Database"}, "values": {"plasma_frequency_eV": 1.41, "rms_fermi_velocity_1e5_m_per_s": 1.98, "resistivity_times_mean_free_path_1e-16_ohm_m2": 53.1, "lowest_plasma_frequency_eV": 0.66, "highest_plasma_frequency_eV": 1.66, "resistivity_times_mean_free_path_along_best_axis_1e-16_ohm_m2": 38.7, "resistivity_times_mean_free_path_along_worst_axis_1e-16_ohm_m2": 206, "spin_polarisation_of_current_percent": -58}, "ground_state": {"method": "r²SCAN+rVV10", "program": "dft", "energy_above_hull_meV_per_atom": 59, "magnetic_order": "ferromagnetic", "kind_of_order_is_decided_in_this_method": false}, "notes_on_the_results": {"notes": ["The plasma frequency is 1.66 eV in the ab plane and 0.66 along c, with a root mean square of 1.41.", "The resistivity times λ is 38.7 × 10⁻¹⁶ Ω m² in the ab plane and 206 along c, with a harmonic mean of 53.1.", "The mean plasma frequency is 0.64 eV for the majority spin and 1.25 eV for the minority spin, which add in squares. In these sums the two spins have 0.08 and 0.29 states per eV and atom, with root-mean-square velocities of 1.94 and 1.99 × 10⁵ m/s. With one relaxation time, the current's spin polarisation is 58%, in favour of the minority spin.", "The remaining notes are on the crystal's structure and ground state.", "The crystal lies 59 meV per atom above another structure of this formula, one from the Materials Project in space group P4_2/mnm.", "The magnetic order is undecided, since the lowest states are too close to rank with confidence."]}, "run_times": {"this_property": ["r²SCAN+rVV10 single point with band energies, 16 runs (10 atoms, 648 k-points, spin-polarised): from 11 s (bands at 78 k-points) to 91 s (bands at 320 k-points) on 16 vCPUs, summing to 11 min.", "BoltzTraP2, band interpolation and Boltzmann transport, 4 runs (10 atoms, 7 bands): from 4 s (78 irreducible k-points) to 17 s (1,784 irreducible k-points) on 4 vCPUs (AMD EPYC), summing to 32 s.", "BoltzTraP2, band interpolation and Boltzmann transport (10 atoms, 7 bands, 4,790 irreducible k-points): 66 s on 32 vCPUs (AMD EPYC).", "Together these used 3.5 vCPU-hours."]}}